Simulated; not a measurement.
{"conductor": "MoP (WC type)", "space_group": "P-6m2 (187)", "shape": "a free-standing (11-20) film", "atoms_in_the_bare_cut's_repeat": "Mo4P4", "cover_on_the_upper_face": "Cl", "nominal_thickness_nm_at_r²SCAN's_lattice": 0.65, "series": ["The (11-20) films of MoP (WC type), with Cl on the upper face", "Covers on the 0.65 nm (11-20) film of MoP (WC type)"], "about": "The ballistic conductance counts the channels that are open along the current, with the atoms at rest. It's the most that this perfect periodic structure could pass, with ideal contacts, and isn't a resistivity: a real line conducts far less once it's longer than a mean free path, and roughness can scatter its surface's states most.", "method": "Plane-wave PAW DFT in VASP, in r²SCAN, PBEsol, RPBE and PBEsol+SOC, at 450 eV, with the datasets P, Cl and Mo_pv, about 13 Å of vacuum and no dipole correction. The structure is r²SCAN's, and in PBEsol and RPBE it's scaled evenly to that method's own bulk volume, without being relaxed again. PBEsol+SOC adds spin–orbit coupling to PBEsol's converged potential, without further self-consistency. The self-consistent run, which gives the work function, has a Gaussian smearing of 0.06 eV, and k-points that span 60 Å or more. In its fixed potential we took the bands and their slopes at 135 k-points in r²SCAN. Our own script then continued each level linearly across its cell of that mesh, found the chemical potential at 300 K, and averaged the number of open channels over the electrons' energies. The bulk's values are calculated likewise, along the same direction. The nominal thickness is that of a layer that holds the conductor's atoms at the bulk's mean volume for an atom. The adsorption energy is over the bare film and half of a molecule of Cl2, at 0 K and with no zero-point energy, so a negative one binds. 1 fΩ m² is 10⁻¹⁵ Ω m², and one quantum is 77.5 µS.", "structure_found_by": "It's a flat cut through the crystal. It keeps r²SCAN's bulk lattice along its plane, in the shortest repeat. PBEsol relaxed all its atoms, both as cut and from a shaken start with no symmetry. The shaken one ended no lower, to within 5 meV, so r²SCAN then relaxed the other. Longer repeats and other packings weren't searched, so it needn't be the lowest form, and a real film might reconstruct or break up. One Cl atom in each repeat was then set on the upper face at 6 places in turn, and the whole film was shaken and relaxed in PBEsol. Those ended up to 1.20 eV apart, and r²SCAN relaxed the lowest, in any symmetry that it nearly had and that cost it no energy. It did the same for the next that was over 0.02 eV higher, and this is the lower of the two. Other coverages, other orders and starts beneath the face weren't tried. The cover has one atom in each repeat of the bare film, or 5.6 per nm². It's perfectly ordered, so it changes the bands but scatters nothing. Its atoms lie 3.2 Å apart, in rows that are 5.6 Å apart and run at 0° to [0001] and 90° to [1-100]. r²SCAN's relaxation has 0.1 eV of smearing, and k-points that span 40 Å or more. With those it also tried a start with parallel moments and one with mixed signs, and larger moments where a start didn't settle. The cell is 0.003 eV lower with moments, so it was relaxed again with them, and the other methods start from those. Each method's final run also started from larger moments, whose state is taken, with no further relaxation, if it's over 3 meV lower. Another magnetic order may be lower still.", "tests": "Our sums gave free electrons' exact conductance within 1% in one, two and three dimensions, but they can miscount at a node or a small gap, usually upwards, unless the mesh there is very fine. Several metals' bulk conductances are within about 1% of those that a second code, our DFT code, gave by another method, and CoSi's and CuAl2's within 3%. A finer mesh moved most tested bulks' by at most about 1%. In seven films, of Cu, Ru, Mo, NiAl, MoP, CoSi and NbAs, a cutoff of 600 eV, 5 Å more vacuum, denser k-points or a finer mesh for the bands moved r²SCAN's conductance by at most 1.1%, its excess energy by 0.4% and its work function by 0.03 eV (0.7%). ", "lab_check": "The conductance hasn't been checked against measurements. The work functions missed our check, on 24 clean faces of ten elements, in films of 1.5 nm or more, against Derry, Kern and Worth's recommended values (as arXiv:1902.07811 quotes them). On average r²SCAN's were 0.28 eV (5.9%) off, PBEsol's 0.20 eV (4.2%) and RPBE's 0.41 eV (8.7%), mostly too low, where our mark was 5%. Their changes between faces were 38 to 43% off, against a mark of 35%, though about 89% had the right sign.", "doubts": ["Some of these results are doubtful; see the notes after them."], "results": {"r²SCAN": {"ballistic_conductance_along": {"[0001]": {"in_quanta_of_2e2_over_h_per_nm_of_width": 3.9, "per_area_of_the_cross_section_per_fOhm_m2": 0.466, "the_bulk's_per_fOhm_m2": 0.734, "over_the_bulk's": 0.635, "over_the_bare_film's": 0.802, "quanta_with_the_chemical_potential_shifted_by_eV": {"-0.2": 4.3, "-0.1": 4.01, "+0.1": 3.85, "+0.2": 4.24}, "percent_in_the_up_spin": 46, "conductivity_over_the_bulk's_if_all_states_had_one_lifetime": 0.369}, "[1-100]": {"in_quanta_of_2e2_over_h_per_nm_of_width": 1.75, "per_area_of_the_cross_section_per_fOhm_m2": 0.209, "the_bulk's_per_fOhm_m2": 0.593, "over_the_bulk's": 0.353, "over_the_bare_film's": 0.676, "quanta_with_the_chemical_potential_shifted_by_eV": {"-0.2": 2.56, "-0.1": 2.35, "+0.1": 1.84, "+0.2": 2.27}, "percent_in_the_up_spin": 47, "conductivity_over_the_bulk's_if_all_states_had_one_lifetime": 0.118}}, "density_of_states_at_the_chemical_potential_per_eV_and_atom_of_the_conductor": 0.395, "the_bulk's_density_of_states": 0.369, "mean_of_the_two_faces'_work_functions_eV": 4.78, "adsorption_energy_eV_per_atom": -2.69, "moments_in_the_atoms'_spheres_muB": {"least": -0.39, "most": 1.19, "sum": 0.89}}, "PBEsol": {"lengths_scaled_by": 0.993, "ballistic_conductance_along": {"[0001]": {"in_quanta_of_2e2_over_h_per_nm_of_width": 5.06, "per_area_of_the_cross_section_per_fOhm_m2": 0.61, "the_bulk's_per_fOhm_m2": 0.758, "over_the_bulk's": 0.804, "over_the_bare_film's": 0.898, "quanta_with_the_chemical_potential_shifted_by_eV": {"-0.2": 4.07, "-0.1": 4.35, "+0.1": 4.4, "+0.2": 5.2}, "conductivity_over_the_bulk's_if_all_states_had_one_lifetime": 0.358}, "[1-100]": {"in_quanta_of_2e2_over_h_per_nm_of_width": 3.57, "per_area_of_the_cross_section_per_fOhm_m2": 0.43, "the_bulk's_per_fOhm_m2": 0.62, "over_the_bulk's": 0.694, "over_the_bare_film's": 1.11, "quanta_with_the_chemical_potential_shifted_by_eV": {"-0.2": 2.09, "-0.1": 2.82, "+0.1": 2.9, "+0.2": 4.29}, "conductivity_over_the_bulk's_if_all_states_had_one_lifetime": 0.241}}, "density_of_states_at_the_chemical_potential_per_eV_and_atom_of_the_conductor": 0.886, "the_bulk's_density_of_states": 0.384, "mean_of_the_two_faces'_work_functions_eV": 4.79, "adsorption_energy_eV_per_atom": -2.63, "moments_in_the_atoms'_spheres_muB": "none"}, "RPBE": {"lengths_scaled_by": 1.0061, "ballistic_conductance_along": {"[0001]": {"in_quanta_of_2e2_over_h_per_nm_of_width": 5.03, "per_area_of_the_cross_section_per_fOhm_m2": 0.599, "the_bulk's_per_fOhm_m2": 0.737, "over_the_bulk's": 0.812, "over_the_bare_film's": 0.919, "quanta_with_the_chemical_potential_shifted_by_eV": {"-0.2": 4.54, "-0.1": 4.67, "+0.1": 4.47, "+0.2": 5.07}, "percent_in_the_up_spin": 50, "conductivity_over_the_bulk's_if_all_states_had_one_lifetime": 0.371}, "[1-100]": {"in_quanta_of_2e2_over_h_per_nm_of_width": 3.39, "per_area_of_the_cross_section_per_fOhm_m2": 0.403, "the_bulk's_per_fOhm_m2": 0.597, "over_the_bulk's": 0.676, "over_the_bare_film's": 1.11, "quanta_with_the_chemical_potential_shifted_by_eV": {"-0.2": 2.02, "-0.1": 2.71, "+0.1": 2.97, "+0.2": 4.14}, "percent_in_the_up_spin": 48, "conductivity_over_the_bulk's_if_all_states_had_one_lifetime": 0.236}}, "density_of_states_at_the_chemical_potential_per_eV_and_atom_of_the_conductor": 0.879, "the_bulk's_density_of_states": 0.408, "mean_of_the_two_faces'_work_functions_eV": 4.66, "adsorption_energy_eV_per_atom": -2.13, "moments_in_the_atoms'_spheres_muB": {"least": 0.0, "most": 0.07, "sum": 0.09}}, "PBEsol+SOC": {"lengths_scaled_by": 0.993, "ballistic_conductance_along": {"[0001]": {"in_quanta_of_2e2_over_h_per_nm_of_width": 5.13, "per_area_of_the_cross_section_per_fOhm_m2": 0.618, "the_bulk's_per_fOhm_m2": 0.757, "over_the_bulk's": 0.816, "over_the_bare_film's": 0.941, "quanta_with_the_chemical_potential_shifted_by_eV": {"-0.2": 4.1, "-0.1": 4.42, "+0.1": 4.42, "+0.2": 5.15}, "conductivity_over_the_bulk's_if_all_states_had_one_lifetime": 0.361}, "[1-100]": {"in_quanta_of_2e2_over_h_per_nm_of_width": 3.5, "per_area_of_the_cross_section_per_fOhm_m2": 0.422, "the_bulk's_per_fOhm_m2": 0.619, "over_the_bulk's": 0.682, "over_the_bare_film's": 1.11, "quanta_with_the_chemical_potential_shifted_by_eV": {"-0.2": 2.12, "-0.1": 2.85, "+0.1": 2.93, "+0.2": 4.24}, "conductivity_over_the_bulk's_if_all_states_had_one_lifetime": 0.238}}, "density_of_states_at_the_chemical_potential_per_eV_and_atom_of_the_conductor": 0.861, "the_bulk's_density_of_states": 0.385}}, "agreement_on_the_conductance_per_area": {"[0001]": {"range_across_methods_as_percent_of_their_mean": 27, "it_is": "below the bulk's in every method"}, "[1-100]": {"range_across_methods_as_percent_of_their_mean": 60, "it_is": "below the bulk's in every method"}}, "inside_the_film": {"about": "In r²SCAN. The shares of the conductance along [0001] weigh each state by its projections on the atoms' spheres, which favour d orbitals.", "layers": 4, "spacings_of_the_top_layers_in_the_bulk_and_here_A": [[1.618, 1.622], [1.618, 1.587], [1.618, 1.564]], "the_cover": {"atoms_per_nm2": 5.6, "height_over_the_conductor's_highest_atom_A": 1.52, "bonds_within_1.25_times_its_shortest_A": {"Mo": [2.47, 2.47]}, "percent_of_the_conductance": 1.4}, "percent_of_the_conductance_by_layer_from_the_top": [["MoP", 21.7], ["MoP", 23.1], ["MoP", 19.0], ["MoP", 34.8]]}, "structure_in_r²SCAN": {"repeat_A": [[3.1801, 0.0, 0.0], [0.0, 5.6048, 0.0]], "currents'_directions": {"[0001]": [1.0, 0.0, 0.0], "[1-100]": [0.0, 1.0, 0.0]}, "atoms_A": [["P", 1.458, 4.457, 7.373], ["Mo", -0.132, 2.66, 7.747], ["P", 1.458, 1.51, 9.105], ["Mo", -0.132, -0.328, 9.142], ["P", 1.458, 4.325, 10.721], ["Mo", -0.132, 2.46, 10.7], ["P", 1.458, 1.664, 12.419], ["Mo", -0.132, -0.212, 12.246], ["Cl", 1.458, 4.542, 13.937]], "their_moments_muB": [0.02, 1.16, -0.03, 0.09, 0.0, 0.0, 0.02, -0.38, 0.0]}, "notes_on_the_results": {"doubts": ["It has moments in r²SCAN, unlike the bulk in these runs. r²SCAN tends to overestimate a metal's moments, so they may be too large or spurious.", "The methods differ by over half on the largest moment, which is part of their spread.", "Cl atoms this close in their rows probably repel one another, so they bind more weakly than in a sparser cover, and their overlap may be much of the change in conductance."]}, "run_times": ["r²SCAN relaxation of a bulk crystal, in VASP, 2 runs (2 atoms): 23 to 80 s each on 16 vCPUs (AMD EPYC).", "r²SCAN bands of a bulk crystal, in VASP (2 atoms): 307 s on 16 vCPUs (AMD EPYC).", "PBEsol relaxation of a bulk crystal, in VASP, 2 runs (2 atoms): 12 to 25 s each on 16 vCPUs (AMD EPYC).", "PBEsol bands of a bulk crystal, in VASP (2 atoms): 85 s on 16 vCPUs (Intel Xeon).", "RPBE relaxation of a bulk crystal, in VASP, 2 runs (2 atoms): 9 to 28 s each on 16 vCPUs (AMD EPYC).", "RPBE bands of a bulk crystal, in VASP (2 atoms): 112 s on 16 vCPUs (AMD EPYC).", "PBEsol bands with spin–orbit coupling of a bulk crystal, in VASP (2 atoms): 344 s on 16 vCPUs (AMD EPYC).", "PBEsol relaxation of a film, in VASP, 10 runs (8 to 9 atoms): 37 to 1,120 s each on 16 vCPUs (AMD EPYC, Intel Xeon).", "r²SCAN relaxation of a film, in VASP, 4 runs (8 to 9 atoms): 353 to 695 s each on 16 vCPUs (AMD EPYC).", "r²SCAN single point of a film, in VASP, 9 runs (8 to 9 atoms): 269 to 5,680 s each on 16 vCPUs (AMD EPYC, Intel Xeon).", "r²SCAN bands of a film, in VASP, 2 runs (8 to 9 atoms): 533 to 2,360 s each on 16 vCPUs (AMD EPYC, Intel Xeon).", "r²SCAN single point of a bulk crystal, in VASP (2 atoms): 235 s on 16 vCPUs (AMD EPYC).", "PBEsol bands of a film, in VASP, 2 runs (8 to 9 atoms): 237 to 1,074 s each on 16 vCPUs (AMD EPYC, Intel Xeon).", "PBEsol single point of a bulk crystal, in VASP (2 atoms): 44 s on 16 vCPUs (Intel Xeon).", "RPBE bands of a film, in VASP, 2 runs (8 to 9 atoms): 323 to 769 s each on 16 vCPUs (AMD EPYC).", "RPBE single point of a bulk crystal, in VASP (2 atoms): 84 s on 16 vCPUs (Intel Xeon).", "PBEsol bands with spin–orbit coupling of a film, in VASP, 2 runs (8 to 9 atoms): 1,154 to 1,649 s each on 16 vCPUs (AMD EPYC, Intel Xeon).", "PBEsol relaxation of a film, in VASP, which ended unfinished, 2 runs (9 atoms): 786 to 1,485 s each on 16 vCPUs (AMD EPYC).", "r²SCAN relaxation of a film, in VASP, which ended unfinished (9 atoms): 2,053 s on 16 vCPUs (Intel Xeon).", "r²SCAN relaxation of a molecule, in VASP, 2 runs (2 atoms): 20 to 36 s each on 16 vCPUs (Intel Xeon).", "r²SCAN single point of a molecule, in VASP (2 atoms): 18 s on 16 vCPUs (AMD EPYC).", "PBEsol single point of a film, in VASP, 2 runs (8 to 9 atoms): 112 to 280 s each on 16 vCPUs (AMD EPYC).", "PBEsol relaxation of a molecule, in VASP, 2 runs (2 atoms): 10 to 11 s each on 16 vCPUs (Intel Xeon).", "PBEsol single point of a molecule, in VASP (2 atoms): 6 s on 16 vCPUs (Intel Xeon).", "RPBE single point of a film, in VASP, 2 runs (8 to 9 atoms): 139 to 397 s each on 16 vCPUs (AMD EPYC).", "RPBE relaxation of a molecule, in VASP, 2 runs (2 atoms): 8 to 14 s each on 16 vCPUs (AMD EPYC).", "RPBE single point of a molecule, in VASP (2 atoms): 9 s on 16 vCPUs (AMD EPYC)."]}